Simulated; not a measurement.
{"formula": "Mg2TaWO6", "space_group": "R3", "property": "relaxed structure and formation energy", "method": {"name": "r²SCAN+U (U = 3 eV on W)", "program": "dft", "known_error": "On oxides and halides with a U in our tests, it missed measured formation enthalpies by 0.03 eV per atom and volumes by 1% on average. Its competing phases and elements may have used any of our builds. Put on one zero, their energies agreed within 0.13 meV per atom in nine of ten, but about one magnetic run in fifty ended in another state."}, "notes": ["A learned potential took the relaxation's first steps, and DFT finished it. No distortion of lower symmetry was looked for, except any that an order of spins or orbitals brings, so the crystal may be unstable against one.", "The values with spin–orbit coupling rest on a further run, with no atom moved and the spins started along c. All the others leave it out.", "The hull is built from a list of measured and predicted phases of these elements, in the same method. Most of those were relaxed by a learned potential and then loosely by DFT, which in a few left the potential's cell as it was.", "The energies of the metals with a U, and of O₂, F₂ and Cl₂, each have a shift that is fitted to measured formation enthalpies.", "A label such as Mg1 counts that element's sites, in the structure's order.", "The formation energy is relative to hcp Mg, bcc Ta, W's fitted energy and O₂'s fitted energy.", "The relaxed crystal is itself among the listed phases, one from the Materials Project.", "Its gap is called direct or indirect in the zone of the magnetic cell, which is twice as large as the crystal's primitive cell and folds its bands.", "The formation energy isn't corrected for spin–orbit coupling.", "The gap in r²SCAN+U may be too narrow, but a U on Mo or W can also open a gap in a crystal that is really a metal.", "The magnetic orders were compared without spin–orbit coupling, which is strong on W, and can change which is lowest.", "r²SCAN+U can choose the wrong magnetic order, or give one to a crystal that really has none."], "caution": "Some of these results are doubtful; see the notes after them.", "values": {"formation_energy_eV_per_atom": -2.747, "energy_above_hull_meV_per_atom": 113, "band_gap_eV": 2.67, "gap_is_direct": false, "least_direct_gap_eV": 2.71, "density_g_per_cm3": 7.6, "volume_Å3_per_atom": 11.13, "magnetic_order": "antiferromagnetic", "kind_of_order_is_decided_in_this_method": true, "net_moment_μB_per_formula_unit": 0.0, "band_gap_with_spin_orbit_eV": 2.44, "dimensions_of_bonding": 3, "is_polar": true, "nearest_neighbours_Å": {"Ta–O": 1.96, "Mg–O": 2.0, "W–O": 2.12}, "neighbours": {"Mg1": "6 O (3 at 2.06 and 3 at 2.20 Å) [MgO₆ octahedron, angles 75 to 104°]", "Mg2": "6 O (3 at 2.00 and 3 at 2.27 Å) [MgO₆ octahedron, uneven bonds, angles 78 to 107°]", "Ta": "6 O (3 at 1.96 and 3 at 2.03 Å) [TaO₆ octahedron, angles 82 to 98°]", "W": "6 O (3 at 2.12 and 3 at 2.15 Å) [WO₆ octahedron, angles 84 to 98°]", "O1": "1 Ta at 1.96 Å, 2 Mg at 2.06 and 2.27 Å and 1 W at 2.15 Å", "O2": "2 Mg at 2.00 and 2.20 Å, 1 Ta at 2.03 Å and 1 W at 2.12 Å"}, "shortest_distances_of_other_pairs_Å": {"Mg–Ta": 2.89, "Mg–W": 2.93, "Mg–Mg": 3.8, "Ta–W": 3.82}, "lowest_mixture_of_other_formulas": [{"formula": "Mg4Ta2O9", "space_group": "P-3c1", "share_of_atoms": 0.5, "formation_energy_eV_per_atom": -3.187, "structure_is_from": "the Materials Project"}, {"formula": "MgWO4", "space_group": "P2/c", "share_of_atoms": 0.3, "formation_energy_eV_per_atom": -2.603, "structure_is_from": "the Materials Project"}, {"formula": "MgTa2O6", "space_group": "Pbcn", "share_of_atoms": 0.15, "formation_energy_eV_per_atom": -3.239, "structure_is_by_analogy": true}, {"formula": "W", "share_of_atoms": 0.05}], "energy_above_that_mixture_meV_per_atom": 113}, "structure": {"cell": {"a": 5.23, "c": 14.097}, "sites": [["Mg", "3a", 0, 0, 0], ["Mg", "3a", 0, 0, 0.4964], ["Ta", "3a", 0, 0, 0.2049], ["W", "3a", 0, 0, 0.7041], ["O", "9b", 0.0282, 0.6885, 0.2732], ["O", "9b", 0.0404, 0.3709, 0.7778]], "relaxed_in": "r²SCAN+U (U = 3 eV on W)", "before_relaxation": {"source": "a calculated one from the Alexandria database", "space_group": "R3", "cell": {"a": 5.3, "c": 14.307}, "sites": [["Mg", "3a", 0, 0, 0], ["Mg", "3a", 0, 0, 0.4956], ["Ta", "3a", 0, 0, 0.2048], ["W", "3a", 0, 0, 0.7042], ["O", "9b", 0.0263, 0.6891, 0.2729], ["O", "9b", 0.0408, 0.3734, 0.7782]]}}, "notes_on_the_results": {"notes": ["Through its 6 O, Mg1 shares a face with 1 Ta, edges with 3 W, and corners with 6 Mg (Mg–O–Mg 126 to 129°) and 3 Ta. Through its 6 O, Mg2 shares a face with 1 W, edges with 3 Ta, and corners with 6 Mg (Mg–O–Mg 126 to 129°) and 3 W. Through its 6 O, Ta shares a face with 1 Mg, edges with 3 Mg, and corners with 3 Mg and 6 W. Through its 6 O, W shares a face with 1 Mg, edges with 3 Mg, and corners with 3 Mg and 6 Ta.", "The MgTa₂O₆ in the mixture lies 6 meV per atom below a measured form, which is in space group P4_2/mnm (COD 2002433).", "Learned potentials relaxed some other structures of this formula and put them higher, and DFT didn't calculate them, so one may still be lower.", "The lowest calculated mixture of competing phases rests on the fitted energy of W, with which that metal's compounds are usually off by 0.1 eV for each of its atoms, and seldom by over 0.3. Alloys and other metal-rich compounds of W are left out in r²SCAN+U, and one of them might lower the mixture.", "Occupations of the d shells' natural orbitals, out of 1 for each spin, with U = 3 eV on W: W, majority 0.98 × 2, 0.97, 0.27 × 2 and minority 0.24 × 2, 0.11, 0.10 × 2."]}, "run_times": {"relaxation_and_ground_state": ["The learned potential PET-MAD, first guess at the structure, which DFT may not use (10 atoms): 13 s on 4 vCPUs (Intel Xeon).", "r²SCAN+U single point, 6 runs (spin-polarised): from 9 s (10 atoms, 98 k-points, light settings) to 34 s (10 atoms, 7×7×7 k-mesh) on 4 vCPUs (AMD EPYC), summing to 95 s.", "r²SCAN+U single point, 4 runs (spin-polarised): from 10 s (20 atoms, 64 k-points, light settings) to 13 s (20 atoms, 196 k-points) on 16 vCPUs, summing to 44 s.", "r²SCAN+U relaxation (10 atoms, 98 k-points, spin-polarised, 7 steps): 12 s on 16 vCPUs (AMD EPYC).", "r²SCAN+U single point (10 atoms, 98 k-points, light settings): 7 s on 4 vCPUs (AMD EPYC).", "r²SCAN+U single point with band energies, 3 runs (20 atoms, 196 k-points, spin-polarised): from 23 s (bands at 53 k-points) to 26 s (bands at 48 k-points) on 16 vCPUs (AMD EPYC), summing to 74 s.", "r²SCAN+U single point with band energies (20 atoms, 32 k-points, bands at 11 k-points, spin-polarised): 18 s on 4 vCPUs (AMD EPYC).", "r²SCAN+U+SOC single point with band energies, 2 runs (20 atoms, 32 k-points): 17 s (bands at 11 k-points) and 19 s (with a search for the band edges over many further k-points) on 16 vCPUs (AMD EPYC).", "Together these used 53 vCPU-minutes."]}}